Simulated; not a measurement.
{"material": "amorphous Ba₀.₉Ta₀.₁O₁.₁₅ on monolayer MoTe₂", "family": "amorphous insulators on monolayer channels", "design": {"channel": "MoTe2", "host": "Ba", "guest": "Ta", "share": 0.1, "nitrogen": 0}, "what": "one periodic stack of amorphous Ba₀.₉Ta₀.₁O₁.₁₅ and monolayer MoTe₂, with two interfaces", "formula": "Ba51Mo12Ta6H8O70Te24", "method": "A stack is periodic, with one perfect trigonal prismatic sheet of 12 formula units between the two faces of a film of the insulator. The film was melted and quenched alone by the learned potential PET-MAD, with every mass set to 25 u, and four hydrogens on each face, which extra anions balance (two H₂O in an oxide). Restraints kept it within 21 Å, the anions apart, and each hydrogen on an anion near its face. That potential, with D3's dispersion, laid the sheet on the film and set the stack's height. Then r²SCAN+rVV10 relaxed its atoms for up to about eight steps at Γ, and r²SCAN at one other k-point lined up the sheet and the film's middle by the potentials at their atoms. The insulator's edges are medians over 6 cells of the glass alone, which PET-MAD quenched and r²SCAN relaxed. They are from PBE0 with 1/ε∞ of exact exchange, in one snapshot of PET-MAD's zero-point and 300 K vibrations. The sheet is cut from the 2H crystal, as r²SCAN+rVV10 relaxes that. Its edges are the free sheet's in HSE06, each moved as spin–orbit coupling moves r²SCAN's. The code is our DFT code, but for the crystal, the spin–orbit shifts and the glass's ε∞, which are VASP's.", "check_against_measurements": {"summary": "This method failed its check, against 20 barriers for holes by photoemission on MoS₂ and WS₂ of one or more layers. A change of insulator was 1.31 eV off (root mean square), where 0.5 was allowed and predicting no change gives 1.28. The values were 1.0 eV off, and the worst, one each of TiO₂ and ZnO, 2.5 eV. Three changes of channel on silica were 0.95 eV off, against 0.57. Six conduction edges by internal photoemission were from 0.4 eV too low to 1.4 eV too high. These figures are from before hydrogen was tethered to the anions in the melt. The channel's gap, which the barrier for electrons subtracts, is unchecked, as are the density, the permittivity and the bonds.", "properties": {}}, "caveats": ["The barriers rest on the dipoles of the film's faces, which the potential and the assumed amount of hydrogen set, and the standard errors leave that out. The potential feels no long-range field, and nothing keeps a film unpolarised. So a stack's barriers are for the film's middle, between faces whose own can differ by 2 eV. An insulator that is grown on a sheet may meet it quite differently, and its screening of the sheet's gap isn't included.", "A stack has a gap if r²SCAN gives it over 0.3 eV at its one k-point. The others are averaged in, and the mean is unsound if they are the majority.", "By our own rule, a cell is partly crystallised if its cations' strongest Bragg peak is over half a perfect crystal's. Glassy ones have 0.15 to 0.4 of it, and some lie between.", "The hybrid's gaps of these glasses can miss those of real films by about 2 eV either way. Silica's is 9.9 eV against a measured 8.9 (Afanas'ev and Stesmans, 2000).", "The quick quench leaves defects in some films, such as molecules of water, or silicon with under four anions."], "this_stack": {"electron_barrier_ev": null, "hole_barrier_ev": null, "r2scan_gap_at_one_k_point_ev": 0.057}, "mean_of_all_stacks": {"electron_barrier_ev": null, "hole_barrier_ev": null, "percent_with_a_gap": 18.75}, "partly_crystallised": false, "strongest_bragg_peak_of_the_cations": 0.307, "closest_pair_across_without_hydrogen": {"atoms": "Te–Ba", "angstrom": 3.44}, "hydrogens_on_no_anion": 0, "oxygens_with_two_or_more_hydrogens": 0, "quench_ps": 15.6, "structure_from_learned_potential": {"lattice_angstrom": [[12.271, 0.0, 0.0], [-6.135, 10.627, 0.0], [0.0, 0.0, 28.925]], "sites_fractional": [["Mo", 0.1497, 0.6208, 0.0498], ["Te", 0.812, 0.2845, 0.9874], ["Te", 0.8128, 0.2882, 0.1129], ["Mo", 0.3101, 0.9503, 0.0503], ["Te", 0.9783, 0.6199, 0.9888], ["Te", 0.9764, 0.6157, 0.108], ["Mo", 0.1448, 0.1196, 0.0504], ["Te", 0.812, 0.7881, 0.9883], ["Te", 0.8124, 0.7844, 0.1137], ["Mo", 0.3127, 0.454, 0.0504], ["Te", 0.9776, 0.1185, 0.9887], ["Te", 0.9815, 0.123, 0.1134], ["Mo", 0.4732, 0.7823, 0.0523], ["Te", 0.1456, 0.4521, 0.988], ["Te", 0.1457, 0.4534, 0.112], ["Mo", 0.4803, 0.2908, 0.0494], ["Te", 0.1452, 0.9534, 0.9881], ["Te", 0.1454, 0.9532, 0.1124], ["Mo", 0.6462, 0.6203, 0.0507], ["Te", 0.311, 0.2865, 0.9877], ["Te", 0.3128, 0.2872, 0.1116], ["Mo", 0.8164, 0.9532, 0.0524], ["Te", 0.4791, 0.6209, 0.9891], ["Te", 0.4779, 0.6181, 0.1135], ["Mo", 0.6483, 0.1229, 0.0511], ["Te", 0.3135, 0.7863, 0.9879], ["Te", 0.309, 0.7853, 0.1139], ["Mo", 0.8059, 0.448, 0.0491], ["Te", 0.4795, 0.1192, 0.9889], ["Te", 0.4783, 0.1228, 0.11], ["Mo", 0.9781, 0.7895, 0.0501], ["Te", 0.6446, 0.4551, 0.9865], ["Te", 0.6449, 0.4529, 0.1125], ["Mo", 0.978, 0.2865, 0.0504], ["Te", 0.6447, 0.9481, 0.9937], ["Te", 0.645, 0.9532, 0.113], ["Ba", 0.189, 0.3499, 0.4997], ["Ba", 0.7404, 0.8599, 0.4155], ["O", 0.9636, 0.4926, 0.7771], ["Ba", 0.2694, 0.8859, 0.5221], ["Ba", 0.3447, 0.5929, 0.8642], ["O", 0.2931, 0.8733, 0.4315], ["Ba", 0.9091, 0.7871, 0.3233], ["Ba", 0.444, 0.5139, 0.6312], ["O", 0.4572, 0.0482, 0.7278], ["Ba", 0.4441, 0.9096, 0.6347], ["Ta", 0.2308, 0.5948, 0.6088], ["Ba", 0.6809, 0.0344, 0.5217], ["Ba", 0.042, 0.7883, 0.6273], ["Ba", 0.2269, 0.5315, 0.3925], ["O", 0.8675, 0.8727, 0.7427], ["Ba", 0.9324, 0.235, 0.4386], ["O", 0.4189, 0.7069, 0.5992], ["O", 0.7521, 0.2334, 0.8382], ["O", 0.7491, 0.948, 0.8202], ["O", 0.0827, 0.4866, 0.4649], ["O", 0.585, 0.5264, 0.4615], ["Ta", 0.4477, 0.8691, 0.4249], ["O", 0.9445, 0.04, 0.4406], ["Ba", 0.7163, 0.1252, 0.6949], ["Ba", 0.0178, 0.7206, 0.2199], ["O", 0.1451, 0.637, 0.8741], ["O", 0.0667, 0.2001, 0.247], ["O", 0.4123, 0.3286, 0.7703], ["O", 0.4638, 0.8611, 0.8668], ["O", 0.8387, 0.1971, 0.249], ["O", 0.5917, 0.5052, 0.6944], ["Ba", 0.2696, 0.7244, 0.2956], ["O", 0.8046, 0.9337, 0.3251], ["O", 0.2456, 0.0004, 0.6755], ["O", 0.5797, 0.893, 0.2513], ["Ba", 0.5589, 0.7173, 0.3044], ["O", 0.8556, 0.2523, 0.3623], ["O", 0.1218, 0.547, 0.236], ["Ba", 0.6119, 0.395, 0.2782], ["Ba", 0.4775, 0.2779, 0.4941], ["O", 0.0515, 0.4769, 0.6051], ["O", 0.8528, 0.5725, 0.2721], ["Ta", 0.2735, 0.939, 0.7351], ["O", 0.4184, 0.1451, 0.8687], ["Ba", 0.2833, 0.8914, 0.8642], ["Ba", 0.2665, 0.1338, 0.5973], ["Ta", 0.7075, 0.5101, 0.6442], ["Ba", 0.962, 0.9912, 0.5292], ["Ba", 0.1864, 0.0669, 0.2509], ["Ba", 0.9443, 0.458, 0.6836], ["O", 0.4163, 0.6281, 0.7794], ["O", 0.7185, 0.8316, 0.5228], ["O", 0.459, 0.8667, 0.4947], ["O", 0.8984, 0.8053, 0.8347], ["O", 0.7318, 0.5006, 0.8267], ["O", 0.2387, 0.1692, 0.513], ["Ba", 0.6719, 0.0568, 0.3235], ["Ta", 0.7045, 0.559, 0.4138], ["O", 0.6189, 0.007, 0.4239], ["O", 0.2593, 0.476, 0.5734], ["O", 0.5438, 0.5565, 0.2382], ["O", 0.3106, 0.8464, 0.7825], ["O", 0.8595, 0.6189, 0.6785], ["O", 0.1751, 0.2983, 0.4066], ["O", 0.256, 0.2775, 0.6625], ["O", 0.689, 0.64, 0.6117], ["O", 0.4445, 0.714, 0.4249], ["Ba", 0.9237, 0.4285, 0.5277], ["Ba", 0.2916, 0.4216, 0.2443], ["O", 0.994, 0.0027, 0.624], ["O", 0.651, 0.4267, 0.3694], ["O", 0.7039, 0.3496, 0.6728], ["Ba", 0.0188, 0.1462, 0.3378], ["O", 0.0253, 0.8156, 0.5358], ["Ba", 0.9522, 0.2567, 0.7924], ["Ba", 0.3972, 0.3789, 0.3686], ["Ba", 0.9036, 0.4619, 0.8611], ["O", 0.2537, 0.8967, 0.2515], ["Ba", 0.0403, 0.2531, 0.6181], ["O", 0.3323, 0.543, 0.3149], ["Ba", 0.4889, 0.6828, 0.5136], ["O", 0.5457, 0.1575, 0.2892], ["O", 0.7989, 0.4926, 0.4482], ["O", 0.2406, 0.5672, 0.6722], ["O", 0.9688, 0.2234, 0.5321], ["Ba", 0.0804, 0.0715, 0.7062], ["Ba", 0.4809, 0.0085, 0.223], ["Ba", 0.9237, 0.682, 0.7629], ["O", 0.2108, 0.012, 0.774], ["Ba", 0.7388, 0.8639, 0.6367], ["Ba", 0.5792, 0.5622, 0.7786], ["Ba", 0.1582, 0.0574, 0.4302], ["Ba", 0.1957, 0.6226, 0.7614], ["Ba", 0.0388, 0.6612, 0.4283], ["O", 0.1385, 0.7719, 0.7159], ["Ba", 0.3558, 0.0468, 0.3442], ["O", 0.8577, 0.7212, 0.4192], ["Ba", 0.6691, 0.0339, 0.8834], ["O", 0.3546, 0.2856, 0.2913], ["O", 0.5372, 0.3732, 0.6114], ["Ba", 0.9324, 0.4305, 0.3008], ["Ba", 0.818, 0.9677, 0.2309], ["Ba", 0.2706, 0.41, 0.7349], ["O", 0.4129, 0.1974, 0.4167], ["O", 0.122, 0.0064, 0.3416], ["O", 0.1768, 0.3915, 0.8148], ["O", 0.463, 0.4665, 0.866], ["O", 0.962, 0.2483, 0.7042], ["O", 0.026, 0.0875, 0.8039], ["O", 0.4214, 0.0654, 0.5738], ["Ba", 0.2624, 0.2345, 0.8371], ["Ba", 0.454, 0.2539, 0.6929], ["Ba", 0.6724, 0.2581, 0.4126], ["Ba", 0.7885, 0.6511, 0.5288], ["O", 0.8032, 0.5014, 0.5909], ["O", 0.2153, 0.7393, 0.5963], ["O", 0.6049, 0.8954, 0.6927], ["Ba", 0.5308, 0.8621, 0.7739], ["O", 0.4399, 0.8795, 0.3571], ["Ba", 0.6425, 0.2437, 0.5872], ["O", 0.65, 0.6425, 0.3691], ["O", 0.6983, 0.2448, 0.5003], ["O", 0.9634, 0.882, 0.2415], ["O", 0.698, 0.0707, 0.6127], ["O", 0.0928, 0.6114, 0.3524], ["Ba", 0.5772, 0.2516, 0.8033], ["Ta", 0.8847, 0.9275, 0.8034], ["H", 0.0975, 0.508, 0.2061], ["H", 0.8148, 0.221, 0.2208], ["H", 0.595, 0.597, 0.2116], ["H", 0.0002, 0.2204, 0.2413], ["H", 0.4501, 0.174, 0.8993], ["H", 0.5072, 0.4585, 0.892], ["H", 0.7168, 0.5436, 0.8516], ["H", 0.1458, 0.6377, 0.9074]]}, "structure_after_r2scan": {"lattice_angstrom": [[12.271, 0.0, 0.0], [-6.135, 10.627, 0.0], [0.0, 0.0, 28.925]], "sites_fractional": [["Mo", 0.1208, 0.5791, 0.0513], ["Te", 0.7765, 0.2446, 0.9871], ["Te", 0.7757, 0.2451, 0.1155], ["Mo", 0.2648, 0.9002, 0.0503], ["Te", 0.9421, 0.5784, 0.9931], ["Te", 0.9394, 0.5753, 0.1076], ["Mo", 0.1184, 0.0793, 0.0503], ["Te", 0.7763, 0.7464, 0.9877], ["Te", 0.7781, 0.745, 0.1164], ["Mo", 0.267, 0.4036, 0.0513], ["Te", 0.9414, 0.0785, 0.9921], ["Te", 0.9463, 0.0816, 0.1101], ["Mo", 0.4393, 0.7517, 0.0531], ["Te", 0.1096, 0.4123, 0.9874], ["Te", 0.1092, 0.412, 0.1153], ["Mo", 0.4434, 0.2581, 0.0499], ["Te", 0.1089, 0.9122, 0.9865], ["Te", 0.1115, 0.9152, 0.1144], ["Mo", 0.6203, 0.5788, 0.0518], ["Te", 0.275, 0.247, 0.9865], ["Te", 0.2764, 0.2453, 0.1144], ["Mo", 0.7712, 0.9037, 0.0527], ["Te", 0.4435, 0.5796, 0.9935], ["Te", 0.4425, 0.5769, 0.1114], ["Mo", 0.6208, 0.0793, 0.0514], ["Te", 0.2779, 0.744, 0.9875], ["Te", 0.2735, 0.7457, 0.1164], ["Mo", 0.7609, 0.3977, 0.0505], ["Te", 0.4442, 0.0785, 0.9924], ["Te", 0.4412, 0.0799, 0.1073], ["Mo", 0.9436, 0.7576, 0.0511], ["Te", 0.6093, 0.4145, 0.9862], ["Te", 0.6078, 0.4104, 0.1153], ["Mo", 0.9424, 0.2546, 0.0512], ["Te", 0.6078, 0.906, 0.9909], ["Te", 0.6101, 0.9117, 0.1158], ["Ba", 0.2116, 0.3751, 0.5029], ["Ba", 0.7585, 0.8614, 0.418], ["O", 0.9434, 0.4969, 0.7744], ["Ba", 0.2875, 0.9012, 0.5222], ["Ba", 0.3241, 0.5907, 0.8646], ["O", 0.3217, 0.8916, 0.4302], ["Ba", 0.9306, 0.7965, 0.3216], ["Ba", 0.4527, 0.5377, 0.6406], ["O", 0.4665, 0.0555, 0.7281], ["Ba", 0.4455, 0.9179, 0.6372], ["Ta", 0.2337, 0.605, 0.6102], ["Ba", 0.7072, 0.0492, 0.5227], ["Ba", 0.0678, 0.8233, 0.6272], ["Ba", 0.247, 0.546, 0.3931], ["O", 0.8685, 0.8903, 0.7309], ["Ba", 0.9611, 0.2466, 0.4381], ["O", 0.4221, 0.716, 0.6015], ["O", 0.7402, 0.2367, 0.8421], ["O", 0.7501, 0.9744, 0.8079], ["O", 0.1053, 0.5007, 0.465], ["O", 0.6086, 0.5308, 0.4544], ["Ta", 0.4717, 0.878, 0.4263], ["O", 0.9662, 0.0486, 0.436], ["Ba", 0.7241, 0.1347, 0.6964], ["Ba", 0.04, 0.7232, 0.217], ["O", 0.1336, 0.6551, 0.8676], ["O", 0.087, 0.2031, 0.2457], ["O", 0.4044, 0.3564, 0.7702], ["O", 0.473, 0.8835, 0.8701], ["O", 0.8664, 0.2125, 0.2509], ["O", 0.6321, 0.54, 0.6977], ["Ba", 0.2865, 0.7302, 0.2953], ["O", 0.8268, 0.9424, 0.3203], ["O", 0.2624, 0.0232, 0.6769], ["O", 0.6006, 0.9038, 0.2498], ["Ba", 0.5798, 0.7276, 0.3044], ["O", 0.8756, 0.2577, 0.3632], ["O", 0.1326, 0.5475, 0.2386], ["Ba", 0.6265, 0.4039, 0.2782], ["Ba", 0.5039, 0.3008, 0.4938], ["O", 0.0561, 0.4874, 0.6021], ["O", 0.8715, 0.5852, 0.2682], ["Ta", 0.2817, 0.9637, 0.7376], ["O", 0.4044, 0.1619, 0.8762], ["Ba", 0.2897, 0.9097, 0.8682], ["Ba", 0.292, 0.1715, 0.5982], ["Ta", 0.7122, 0.521, 0.6379], ["Ba", 0.9856, 0.0062, 0.5276], ["Ba", 0.2111, 0.075, 0.2527], ["Ba", 0.9486, 0.4656, 0.6801], ["O", 0.3924, 0.634, 0.7818], ["O", 0.7407, 0.846, 0.5133], ["O", 0.4811, 0.8809, 0.4959], ["O", 0.8635, 0.7997, 0.8234], ["O", 0.6933, 0.479, 0.826], ["O", 0.2597, 0.1928, 0.5118], ["Ba", 0.6914, 0.0616, 0.3247], ["Ta", 0.7354, 0.5662, 0.4091], ["O", 0.6419, 0.0149, 0.4235], ["O", 0.2668, 0.4805, 0.5801], ["O", 0.5601, 0.5652, 0.2364], ["O", 0.3125, 0.8702, 0.7867], ["O", 0.879, 0.6334, 0.6635], ["O", 0.1986, 0.3122, 0.4069], ["O", 0.2679, 0.301, 0.6676], ["O", 0.6868, 0.6487, 0.6069], ["O", 0.4641, 0.7204, 0.4285], ["Ba", 0.9262, 0.4367, 0.5245], ["Ba", 0.3094, 0.4306, 0.2448], ["O", 0.0126, 0.0225, 0.6216], ["O", 0.7033, 0.4391, 0.3645], ["O", 0.712, 0.3657, 0.6695], ["Ba", 0.0397, 0.1551, 0.3381], ["O", 0.0439, 0.8314, 0.5329], ["Ba", 0.9402, 0.2597, 0.7943], ["Ba", 0.4235, 0.3969, 0.3703], ["Ba", 0.885, 0.4728, 0.8563], ["O", 0.2729, 0.8993, 0.2476], ["Ba", 0.0323, 0.2553, 0.6161], ["O", 0.3523, 0.5524, 0.3154], ["Ba", 0.5081, 0.6979, 0.5185], ["O", 0.5622, 0.1613, 0.289], ["O", 0.8246, 0.5051, 0.4497], ["O", 0.2329, 0.5863, 0.6747], ["O", 0.9809, 0.2321, 0.5288], ["Ba", 0.0973, 0.0948, 0.7052], ["Ba", 0.5019, 0.0186, 0.223], ["Ba", 0.8767, 0.6662, 0.7495], ["O", 0.2515, 0.0653, 0.7756], ["Ba", 0.7585, 0.8737, 0.6433], ["Ba", 0.5653, 0.5745, 0.7826], ["Ba", 0.1865, 0.0844, 0.4305], ["Ba", 0.1766, 0.6442, 0.7677], ["Ba", 0.0664, 0.6825, 0.4304], ["O", 0.129, 0.8031, 0.7238], ["Ba", 0.3765, 0.0499, 0.3483], ["O", 0.8833, 0.7301, 0.4141], ["Ba", 0.6852, 0.0377, 0.8825], ["O", 0.3795, 0.3014, 0.2903], ["O", 0.533, 0.3834, 0.6153], ["Ba", 0.9396, 0.4419, 0.3069], ["Ba", 0.8421, 0.9792, 0.2317], ["Ba", 0.2431, 0.4198, 0.7354], ["O", 0.4431, 0.2167, 0.4147], ["O", 0.1477, 0.0174, 0.3389], ["O", 0.1581, 0.3951, 0.8216], ["O", 0.4493, 0.4764, 0.8718], ["O", 0.9742, 0.2617, 0.7073], ["O", 0.0234, 0.0882, 0.7992], ["O", 0.4229, 0.0712, 0.578], ["Ba", 0.2558, 0.2448, 0.8355], ["Ba", 0.4661, 0.2804, 0.698], ["Ba", 0.6906, 0.2623, 0.4145], ["Ba", 0.8061, 0.6661, 0.5246], ["O", 0.7845, 0.4932, 0.5818], ["O", 0.2231, 0.7517, 0.5966], ["O", 0.6081, 0.9024, 0.6925], ["Ba", 0.5195, 0.8705, 0.7722], ["O", 0.4616, 0.8781, 0.3576], ["Ba", 0.6444, 0.2457, 0.5896], ["O", 0.6713, 0.6408, 0.3639], ["O", 0.7016, 0.2493, 0.5023], ["O", 0.9874, 0.8889, 0.2367], ["O", 0.7379, 0.0986, 0.6144], ["O", 0.1098, 0.6259, 0.3527], ["Ba", 0.5535, 0.2339, 0.8061], ["Ta", 0.8751, 0.9354, 0.7926], ["H", 0.0856, 0.4817, 0.2165], ["H", 0.8308, 0.2346, 0.2253], ["H", 0.6207, 0.6119, 0.2126], ["H", 0.0239, 0.2291, 0.2418], ["H", 0.4477, 0.1958, 0.905], ["H", 0.4888, 0.4485, 0.8939], ["H", 0.6625, 0.5052, 0.852], ["H", 0.1235, 0.6486, 0.9008]]}, "definitions": "The barrier for holes is the channel's valence edge less the insulator's, and that for electrons is the insulator's conduction edge less the channel's. By our own rule, the glass's valence edge passes over one filled level for every 20 anions, which in oxides usually puts it 0.2 to 0.7 eV under the highest, and with nitrogen can put it further. Its conduction edge passes over up to as many empty levels that are spread over fewer than ten atoms.", "notes_on_the_results": {"why_null": "Most of this design's stacks have no gap, so charge can cross their interfaces and pin the line-up. The mean barriers are left null, as are those of each stack with no gap."}, "run_times": ["r²SCAN and HSE06 on the channel in our DFT code, 2 runs (3 to 12 atoms): 17 to 235 s each on 16 vCPUs (AMD EPYC, Intel Xeon).", "melt, quench and vibrations of the glass with PET-MAD, 6 runs (90 atoms): 777 to 863 s each on 4 vCPUs (Intel Xeon).", "r²SCAN relaxation of the glass in our DFT code, 6 runs (90 atoms): 375 to 624 s each on 16 vCPUs (AMD EPYC).", "levels of the glass in our DFT code, once with HSE06 and twice with dielectric-dependent PBE0, 6 runs (90 atoms): 369 to 792 s each on 16 vCPUs (AMD EPYC, Intel Xeon).", "melt and quench of the film with PET-MAD, 16 runs (135 atoms): 1,082 to 2,100 s each on 4 vCPUs (AMD EPYC, Intel Xeon).", "relaxation of the sheet on the film with PET-MAD and D3, 16 runs (171 atoms): 198 to 643 s each on 4 vCPUs (AMD EPYC, Intel Xeon).", "r²SCAN+rVV10 relaxation of the stack in our DFT code, 16 runs (171 atoms): 162 to 581 s each on 16 vCPUs (AMD EPYC, Intel Xeon)."]}